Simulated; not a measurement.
{"property": "binding of a point defect to a dislocation", "host": "AlSb", "host_structure": "zinc-blende", "dislocation": "30° Shockley partial", "burgers_vector": "1/6⟨112⟩, 2.52 Å long", "line": "⟨110⟩", "glide_plane": "{111}", "core": "Al core", "form": "glide set, with its core atoms paired along the line", "defect": "interstitial O", "series": ["Interstitials at the 30° Shockley partial (Al core) in AlSb, by defect", "Interstitial O at the dislocations of AlSb, by dislocation"], "definition": "The defect's energy in the perfect crystal less that at its best place found at the core, each over the same cell without it, so that a positive value means attraction. The defect is defined by the atoms added and removed, and may take any shape. The main value has the Fermi level at the middle of each method's own gap, and on each side the charge that HSE06 makes stable there, among those found. The cores' own bands keep their filling.", "cell": "A periodic cell of 576 atoms, 17.5 Å long along the line, has two straight dislocations of opposite sign, joined by a ribbon of intrinsic stacking fault. Each lies 21 Å from the nearest other, and the cell was strained to cancel its mean stress, except along the line. The two cores are chemically unlike, and can carry opposite charges, which shifts each one's electrostatic potential. One dislocation takes the defect.", "method": "Plane-wave PAW DFT in our DFT code, at 0 K, with no vibrations or spin–orbit coupling. Every run has a cutoff of 330 eV (the middle of its fade, and below the program's default for many elements), with our DFT code's larger frozen core for Sb, and Gaussian smearing of 0.01 eV. r²SCAN relaxed the structures, at its own lattice. The values in HSE06 and a dielectric-dependent r²SCAN hybrid (9.7% exact exchange, which is 1/ε∞ in r²SCAN) are single points on those. Each supercell's energy follows our DFT code's search for lower electronic states, magnetic ones included. The reference is a perfect supercell of 576 atoms with the same length along the line. Forces are under 0.02 eV/Å, at the k-point (¼, ¼, ¼). Charged cells have Kumagai and Oba's correction, with r²SCAN's static permittivity (a mean of 11.6), and the two cells are aligned by the potential at the atoms farthest from the cores. A charge counts only where our own test finds its carriers bound to the defect, and not spread through the cell or along a core. A carrier that only a hybrid's own relaxation would trap is missed.", "search": "At the core the learned potential PET-MAD made 96 relaxations, from unlike hollows and other places and from random leaps. At each charge of the main search another learned potential relaxed 76 starts. In 96 more in all, the interstitial had changed places with a near atom. DFT relaxed 14 structures: the lowest of those, and at other charges its own lowest. The perfect crystal was searched likewise, with 9 in DFT.", "known_errors": "This kind of calculation missed its small check against measurements. In Si, r²SCAN binds neutral O 44% and neutral B 90% more strongly than measured, and neutral Au 53% more weakly, though measurements average over sites. A weaker check of sites, mostly against images of nitride alloys, passed with 9 of 10: in eight cases in GaN, AlN and diamond (four from one experiment) r²SCAN puts the solute on the observed side of the core, as its size alone would, and in GaN it picks the dislocation that gathers more Al, but not the one that gathers more Mg. Binding energies in other hosts, and the charge levels, are unchecked. In 15 repeats, a cell with 1.8 times the atoms changed r²SCAN's binding by 0.025 eV (3%) on average, and by up to 0.08 eV (20%) for a charged dopant in GaAs. In 5, a longer line changed it by 0.016 eV (1%) on average. In 29 random cases, two searches from different seeds, one twice as wide and neither with exchanges of atoms, gave main values within 0.05 eV in 25. For a vacancy and an interstitial in SiC they differed by 0.6 and 0.7 eV (19 and 66%). In 6 cases the energy at some charge differed by over 0.1 eV, so the other charges and the levels are less sure. On 67 bindings in 14 semiconductors, r²SCAN in VASP differed by 0.024 eV (2%) on average, and at most by 0.18 eV (43%), for Cu in InP. That leaves out five in which VASP ended in another spin state, and those in which it gave no value. In 58 tests of r²SCAN, PBEsol and RPBE on small cells, these settings gave forces within 0.5% of those at 600 eV with the default cores.", "charge": {"at_the_core": 0, "in_the_perfect_crystal": -2}, "binding_energy_eV": {"r²SCAN": 1.91, "HSE06": 2.01, "dielectric-dependent r²SCAN hybrid": 2.04}, "agreement": "All find attraction. They span 0.13 eV, or 7% of their mean size.", "by_charge": {"+2": {"r²SCAN at the core": "2 Al at 1.69 Å, 0.0 μB, but not stable while the clean core is neutral, so the core itself may hold these carriers", "r²SCAN in the perfect crystal": "leaves holes in a band"}, "+1": {"r²SCAN at the core": "2 Al at 1.69 Å, 1.0 μB, but not stable while the clean core is neutral, so the core itself may hold these carriers", "r²SCAN in the perfect crystal": "not calculated"}, "0": {"r²SCAN at the core": "2 Al at 1.69 Å, 0.0 μB", "r²SCAN in the perfect crystal": "1 Al + 1 Sb at 1.68–1.93 Å, 0.0 μB", "binding_eV": {"r²SCAN": 2.5, "HSE06": 2.4}}, "−1": {"r²SCAN at the core": "not calculated", "r²SCAN in the perfect crystal": "3 Al at 1.82–1.85 Å, 1.0 μB"}, "−2": {"r²SCAN at the core": "changes the other dislocation's bonds, probably by passing carriers to it", "r²SCAN in the perfect crystal": "3 Al at 1.85 Å, 0.0 μB"}}, "charge_levels": {"about": "Transitions between the charges that count, in eV above the perfect crystal's valence edge, so with no shallow, hydrogen-like ones. HSE06 has only the charges that r²SCAN makes stable, or nearly so, in or near its gap, at the core or in the crystal. The core's are given only within the window in which the clean core stays neutral, as judged by the clean array's bands and by opening a bond to trap two carriers.", "r²SCAN": {"crystal's_gap": 1.52, "in_the_perfect_crystal": {"0/−2": 0.46}, "window": [0.14, 1.0], "at_the_core": "none found", "binding_eV_with_the_Fermi_level_at_the_window's_ends": [2.5, 1.43]}, "HSE06": {"crystal's_gap": 1.79, "in_the_perfect_crystal": {"0/−2": 0.7}, "window": [0.28, 1.35], "at_the_core": "none found", "binding_eV_with_the_Fermi_level_at_the_window's_ends": [2.4, 1.1]}}, "by_place": {"about": "r²SCAN's binding at each unlike place that it relaxed, with the charge 0 there and in the perfect crystal.", "columns": ["x from the core's middle (Å)", "y", "the clean site's volume (% over the crystal's)", "nearest atoms", "binding (eV)"], "rows": [[0.1, 0.5, -1.0, "2 Al at 1.69 Å", 2.5], [-0.7, 0.5, -0.2, "3 Al at 1.78–1.97 Å", 2.35], [0.8, 0.6, -0.1, "3 Al at 1.78–1.97 Å", 2.35], [1.9, 0.3, 1.4, "2 Al at 1.69 Å", 1.68]]}, "structures_in_r²SCAN": {"about": "Of the main states. Atoms are given in Å from the guest, with z along the line, and at the core y normal to {111}. The crystal's nearest neighbours are 2.68 Å apart. An interstitial's clean site is the six nearest atoms of the clean cell. A Löwdin charge depends on its basis, and suits only a comparison of the two places.", "clean_core": {"period_ang": 8.74, "in_8.74_ang_of_line": {"rings_of_3_4_5_or_7_atoms": {"5": 3}, "atoms_without_their_four_usual_neighbours": {"Al bonded to 1 Al and 3 Sb": 2}}, "shortest_and_longest_bonds_ang": {"Al–Sb": [2.63, 2.77], "Al–Al": [2.62, 2.62]}, "least_and_greatest_bond_angle_deg": [86, 129]}, "at_the_core": {"ang_from_the_core's_middle": 0.5, "side": "level with its middle", "clean_site's_Voronoi_volume_percent_over_the_crystal's": -1.0, "electron's_potential_energy_at_the_clean_site_over_the_far_atoms'_eV": 0.46, "nearest_atoms": "2 Al at 1.69 Å", "host_atoms_that_moved_over_0.3_bonds": 0, "Lowdin_charge_e": -0.9, "moment_added_to_the_cell_muB": 0.0, "atoms": ["O 0.00 0.00 0.00", "Al 0.08 0.01 1.68", "Al -0.06 0.01 -1.69", "Sb -2.39 -1.19 -1.88", "Sb 2.41 -1.21 1.85", "Sb 0.00 2.60 -2.19", "Sb 0.03 2.59 2.28", "Al -3.50 -0.29 0.38", "Al 3.51 -0.29 -0.41", "Sb -2.17 -1.12 2.61", "Sb 2.18 -1.13 -2.63", "Al -1.18 3.41 0.07", "Sb -3.64 2.39 0.24", "Sb 3.70 2.41 -0.18", "Al 1.99 -3.81 1.35", "Al -1.99 -3.80 -1.41", "Al 2.53 3.39 2.05", "Sb -0.60 -4.60 0.86"]}, "in_the_perfect_crystal": {"nearest_atoms": "3 Al at 1.85 Å", "host_atoms_that_moved_over_0.3_bonds": 0, "Lowdin_charge_e": -0.87, "moment_added_to_the_cell_muB": 0.0, "charge_correction_eV": 0.23, "atoms": ["O 0.00 0.00 0.00", "Al -1.66 -0.76 0.28", "Al 0.16 1.82 0.28", "Al 1.08 -0.76 -1.29", "Sb 1.61 1.77 -1.95", "Sb -1.13 -2.11 -1.95", "Sb -2.50 1.77 0.42", "Al 1.54 -1.09 2.68", "Sb 2.75 -1.95 0.45", "Sb 1.50 1.59 2.60", "Sb -1.00 -1.95 2.60", "Al 0.22 2.56 -4.04", "Al -2.34 -1.07 -4.04", "Al -3.62 2.56 -1.82"]}}, "run_times": ["r²SCAN relaxation of the host alone in the dipole's cell, with a search for lower electronic states, in our DFT code (576 atoms): 37 s on one H100.", "a search of a defect's sites and shapes, with the learned potential PET-MAD, 2 runs (576 atoms): 392 to 574 s each on 16 vCPUs (AMD EPYC).", "r²SCAN relaxation of the defect in the dipole's cell, with a search for lower electronic states, in our DFT code, 14 runs (577 atoms): 38 to 214 s each on one H100.", "relaxations with a learned potential, and not DFT, 12 runs (577 atoms): 7 to 31 s each on one shared H100.", "r²SCAN relaxation of the host after the guest has left, in the dipole's cell, with a search for lower electronic states, in our DFT code, 4 runs (576 atoms): 36 to 53 s each on one H100.", "HSE06 single point of the defect in the dipole's cell, with a search for lower electronic states, in our DFT code, 3 runs (577 atoms): 71 to 72 s each on one H100.", "HSE06 single point of the host alone in the dipole's cell, with a search for lower electronic states, in our DFT code (576 atoms): 66 s on one H100.", "r²SCAN relaxation of carriers that the clean core traps, in the dipole's cell, with a search for lower electronic states, in our DFT code, 2 runs (576 atoms): 34 to 206 s each on one H100.", "HSE06 single point of carriers that the clean core traps, in the dipole's cell, with a search for lower electronic states, in our DFT code (576 atoms): 61 s on one H100.", "dielectric-dependent r²SCAN hybrid single point of the defect in the dipole's cell, with a search for lower electronic states, in our DFT code (577 atoms): 102 s on one H100.", "dielectric-dependent r²SCAN hybrid single point of the host alone in the dipole's cell, with a search for lower electronic states, in our DFT code (576 atoms): 89 s on one H100.", "r²SCAN relaxation of the host alone in the perfect supercell, with a search for lower electronic states, in our DFT code (576 atoms): 31 s on one H100.", "r²SCAN relaxation of the defect in the perfect supercell, with a search for lower electronic states, in our DFT code, 9 runs (577 atoms): 38 to 444 s each on one H100.", "HSE06 single point of the defect in the perfect supercell, with a search for lower electronic states, in our DFT code, 2 runs (577 atoms): 74 to 81 s each on one H100.", "HSE06 single point of the host alone in the perfect supercell, with a search for lower electronic states, in our DFT code (576 atoms): 67 s on one H100.", "dielectric-dependent r²SCAN hybrid single point of the defect in the perfect supercell, with a search for lower electronic states, in our DFT code (577 atoms): 112 s on one H100.", "dielectric-dependent r²SCAN hybrid single point of the host alone in the perfect supercell, with a search for lower electronic states, in our DFT code (576 atoms): 93 s on one H100."]}